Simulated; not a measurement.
{"formula": "SrCo3Si2", "space_group": "P6/mmm", "property": "orbital make-up of the electronic states", "method": {"name": "r²SCAN, with Löwdin's projections of the states", "program": "our DFT code", "known_error": "In our tests on 61 crystals, our DFT code and VASP agreed within 0.05 eV on a centre and 1 point on a share nine times in ten, but another choice of orbitals often changes a share by 10 to 60% of itself, and typically moves a centre by 0.1 eV, or by 0.3 for an early metal's d and 0.7 for a metal's p."}, "notes": ["Our DFT code projects the states on free atoms' orbitals, made orthogonal by Löwdin's method, and our own script averages over energy, so counts and shares are approximate.", "A shell's centre is the mean energy of the middle 80% of its filled states, over all its element's atoms, and its marks are the means around their 10% and 90% points. Its count includes its share of the bonds, so a formally empty shell has one too.", "Energies are from the Fermi level, and states are counted down to −12 eV, or −17 for Si 3p. A shell may have gaps between its marks, so its centre is a mean and needn't be a level. Weight in a distant band can pull a mark far out, and the centre too.", "Densities of states are of both spins, and are converged to about 5%, except beside narrow peaks and in dips. Those at the Fermi level are averaged over about 0.1 eV, so beside a steep edge they take in its tail.", "The rest of the states lies in shells that aren't named, such as most elements' outer s, or in no orbital, as between the atoms. Most metals' empty p shells aren't projected on, so their neighbours' counts and shares take in part of that weight.", "The empty d shell of Sr is projected on for the shares, and not for the counts.", "The d shell of Sr is wide enough to take in part of the neighbours' states, so its weight at the Fermi level can be too high.", "The remaining notes are on the crystal's structure and ground state.", "r²SCAN puts the magnetic metals Cr, Fe and Co too low in energy beside many of their compounds, so one that has been made can seem unstable, most of all where that element is among its competing phases."], "caution": "The crystal's structure or ground state is in some doubt; see the notes after the results.", "values": {"filled_shells": {"Co 3d": {"electrons_per_atom": 8.1, "centre_eV": -1.53, "lower_mark_eV": -3.6, "upper_mark_eV": -0.5}, "Si 3p": {"electrons_per_atom": 3.1, "centre_eV": -3.77, "lower_mark_eV": -6.5, "upper_mark_eV": -1.4}}, "states_at_the_fermi_level_per_eV_per_atom": 0.45, "mean_states_per_eV_per_atom_in_ranges_from_the_fermi_level": {"−1.5 to 0 eV": 1.66, "−0.3 to 0 eV": 0.52, "0 to 0.3 eV": 0.4, "0 to 1.5 eV": 0.49}, "shares_at_the_fermi_level_percent": {"Co 3d": 67, "Si 3p": 15, "Sr 4d": 8, "the rest": 11}, "states_at_the_fermi_level_per_eV_per_atom_of_its_element": {"Sr 4d": 0.22, "Co 3d": 0.59, "Si 3p": 0.2}}, "structure": {"cell": {"a": 5.429, "c": 3.358}, "sites": [["Sr", "1a", 0, 0, 0], ["Co", "3g", 0.5, 0, 0.5], ["Si", "2c", "1/3", "2/3", 0]], "relaxed_in": "r²SCAN", "starting_structure": "a calculated one from the Alexandria database"}, "ground_state": {"method": "r²SCAN", "program": "our DFT code", "energy_above_hull_meV_per_atom": 119, "magnetic_order": "none", "kind_of_order_is_decided_in_this_method": false}, "notes_on_the_results": {"notes": ["Within 1.5 eV of the Fermi level the density of states, per eV and atom and averaged over about 0.1 eV, is highest (2.67) at −0.60 eV. It stays above half of that from −1.43 to −0.43 eV. Within 1.5 eV of the Fermi level it is lowest (0.23) at +0.35 eV.", "The remaining notes are on the crystal's structure and ground state.", "The magnetic order is undecided, since the lowest states are too close to rank with confidence."]}, "run_times": {"this_property": ["Our DFT code, r²SCAN single point with density of states, 2 runs (6 atoms, 704 k-points, 3,920-point k-mesh for the density of states): 20 to 32 s each on 4 vCPUs (AMD EPYC).", "Of these, the runs added for the analysis of the shells (methods run: r²SCAN) used 80 vCPU-seconds.", "Of these, the runs added for the analysis of the Fermi level (methods run: r²SCAN) used 2.1 vCPU-minutes.", "A calculation may also rest on runs that weren't added for it."]}}